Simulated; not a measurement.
{"formula": "Ba2HgS3", "space_group": "Pnma", "property": "surface energy and band edges", "of": {"face": "(1 0 0)", "termination": "Ba, with S at 0.46 Å beneath it as cut"}, "method": {"name": "r²SCAN+rVV10 on a slab, with HSE06 for the band edges that are marked so", "program": "dft", "known_error": "In our tests on ten faces, ionisation energies were on average 0.4 eV off in HSE06 and 0.8 in r²SCAN, and up to 1.1 and 1.7 too low (MgO), and seven faces' affinities 0.3 and 0.4 eV off on average, and up to 0.9 and 1.2; the surface energy is untested."}, "notes": ["The band edges are the crystal's own, and leave out the face's states in the gap.", "The cut parts a slightly buckled plane of atoms, and a face that ends in the whole plane can have very different values.", "The cut breaks 13.3 Ba–S (3.21 to 3.39 Å) and 2.7 Hg–S (2.55 Å) bonds per nm², for the two new faces together.", "The slab is bare and stoichiometric. A learned potential (PET-OMat) chose its cut and starting positions, from which r²SCAN+rVV10 relaxed it, with its middle held. A reconstruction may have been missed.", "The values leave out spin–orbit coupling.", "The remaining notes are on the crystal's structure and ground state.", "The gap in r²SCAN+rVV10 is typically 20 to 30% too narrow, by our tests."], "structure": {"cell": {"a": 8.92, "b": 4.35, "c": 17.266}, "sites": [["Ba", "4c", 0.076, 0.25, 0.2149], ["Ba", "4c", 0.2411, 0.25, 0.9602], ["Hg", "4c", 0.1242, 0.25, 0.6329], ["S", "4c", 0.015, 0.25, 0.404], ["S", "4c", 0.189, 0.25, 0.7778], ["S", "4c", 0.3845, 0.25, 0.5717]], "relaxed_in": "r²SCAN+rVV10", "starting_structure": "a calculated one from the Materials Project", "slab": {"atoms": 72, "thickness_A": 26.8, "surface_cell": {"a": 4.35, "b": 17.27, "gamma": 90.0}}}, "values": {"surface_energy_J_per_m2": 0.76, "ionisation_energy_eV": 4.79, "electron_affinity_eV": 3.01, "ionisation_energy_hse06_eV": 5.1, "electron_affinity_hse06_eV": 2.74, "gap_at_face_eV": 1.64, "filled_surface_states_above_valence_top_eV": 0.14, "tensile_surface_stress_averaged_over_directions_N_per_m": 0.1, "outer_atoms_move_out_from_slab_middle_A": {"Ba": -0.4}}, "ground_state": {"method": "r²SCAN+rVV10", "program": "dft", "energy_above_hull_meV_per_atom": 0, "magnetic_order": "none"}, "notes_on_the_results": {"notes": ["Another cut of this face gives 0.77 J/m²."]}, "run_times": {"this_property": ["The learned potential PET-OMat, first guess at the structure, which DFT may not use (24 atoms): 10 s on 4 vCPUs (AMD EPYC).", "The learned potential PET-OMat, screening and relaxations of candidate slabs, 3 runs (at most 128 atoms): from 1.9 min (1 face) to 8.0 min (14 faces) on 16 vCPUs (AMD EPYC), summing to 12 min.", "r²SCAN+rVV10 single point, 16 runs: from 12 s (24 atoms, 40 k-points) to 1.9 min (72 atoms, 10 k-points, cell with vacuum) on 16 vCPUs (Intel Xeon), summing to 10 min.", "r²SCAN+rVV10 single point, 3 runs (24 atoms): from 30 s to 51 s (both of those: 30 k-points) on 4 vCPUs (Intel Xeon), summing to 1.9 min.", "r²SCAN+rVV10 relaxation in a fixed cell, 10 runs (cell with vacuum): from 29 s (24 atoms, 8 k-points, 6 steps) to 2.0 min (48 atoms, 8 k-points, 5 steps) on 16 vCPUs (Intel Xeon), summing to 10 min.", "r²SCAN+rVV10 single point with band energies, 5 runs (cell with vacuum): from 99 s (72 atoms, 10 k-points, bands at 15 k-points) to 6.7 min (72 atoms, 10 k-points, bands at 21 k-points) on 16 vCPUs (Intel Xeon), summing to 17 min.", "r²SCAN+rVV10 single point with band energies, 2 runs (24 atoms, bands at 1 k-point): 16 s (18 k-points) and 51 s (24 k-points) on 4 vCPUs (Intel Xeon).", "HSE06 single point (24 atoms, 18 k-points): 25 s on 32 vCPUs (Intel Xeon).", "HSE06 single point, 5 runs (cell with vacuum): from 1.8 min (24 atoms, 6 k-points) to 3.0 min (48 atoms, 3 k-points) on 16 vCPUs (Intel Xeon), summing to 11 min.", "Together these used 17 vCPU-hours.", "These runs were for 5 cuts of its faces together."]}}